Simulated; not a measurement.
{"formula": "BaZnAsF", "space_group": "P4/nmm", "property": "point defect", "of": {"defect": "interstitial H"}, "method": {"name": "HSE06 supercell at one k-point, with the atoms held where r²SCAN left them after a search in PBEsol, and corrected for its size", "program": "VASP 6.6.1, with our DFT code for the band gap and the permittivities, and pydefect 0.10.1 for the correction", "known_error": "Hydrogen's levels were 0.09 eV from measured ones on average in eight semiconductors."}, "notes": ["Charges from +1 to −1 were calculated, in a supercell of 48 atoms whose images lie 9.5 Å apart. There, at one mean-value k-point, away from Γ, VASP relaxed ten defect structures with PBEsol, and then, with r²SCAN, the best at each charge that the defect held. A relaxation stops, often at its first step in the second functional, once it is predicted to gain under 4 meV more in the first or 8 meV in the second, and that gain is counted. One that runs out of steps may have up to 50 meV left. The size correction (after Kumagai and Oba) uses a static permittivity of 13.5 to 17.8 by axis.", "Only its likeliest places were calculated, so a lower one may have been missed. Only the nearest neighbours are listed, so longer bonds may be left out.", "A shallow level's depth isn't the hybrid's own, since the model takes its mass and permittivity from the study in r²SCAN."], "caution": "Some of these results are doubtful; see the notes after them.", "structure": {"origin_choice": 2, "cell": {"a": 4.234, "c": 9.566}, "sites": [["Ba", "2c", 0.25, 0.25, 0.3366], ["Zn", "2a", 0.75, 0.25, 0], ["As", "2c", 0.25, 0.25, 0.8455], ["F", "2b", 0.75, 0.25, 0.5]], "relaxed_in": "r²SCAN", "starting_structure": "a calculated one from the Materials Project"}, "values": {"host_band_gap_eV": 1.01, "stable_charges": [1, 0], "transition_levels": [{"charges": "+1/0", "above_valence_band_eV": 0.99, "below_conduction_band_eV": 0.01, "kind": "shallow donor"}]}, "ground_state": {"method": "r²SCAN", "program": "our DFT code", "energy_above_hull_meV_per_atom": 0, "magnetic_order": "none"}, "notes_on_the_results": {"notes": ["VASP then ran HSE06 on three of the defect's structures and on the perfect cell, with the atoms held. Those are the states that were stable in r²SCAN or might become so, and the hybrid hasn't tested any other charge. The valence-band top is the perfect cell's highest level, moved by r²SCAN's step from its k-point to the true top, and the gap of 1.0 eV is HSE06's by our DFT code.", "As the Fermi level rises through the gap, the defect's charge goes from +1 to 0. (+1/0) is shallow: no deeper state of its electron was found, and a hydrogen-like model with a calculated band mass of 0.23 free-electron masses binds it by roughly 0.012 eV. No negative state was found to be stable in the gap (though the crossing (+1/−1) lies only 0.20 eV inside the conduction band).", "Counting from the valence-band top, the study from r²SCAN's energies, in the same gap, has (+1/0) shallow, about 0.012 eV from the conduction-band bottom by a hydrogen-like model.", "At a charge of +1, it has 1 As at 1.56 Å.", "In HSE06 some of the charge is in a band at a charge of 0, so that state is left out.", "These further numbers aren't settled. A state at a charge of 0 isn't counted, since some of the charge is in a band. If it is counted, then by HSE06's own states, at +1, 0 and −1, (+1/0) lies 0.56 eV inside the conduction band. The energy of so spread an electron depends on the cell. At its one k-point, the perfect crystal's lowest empty level lies 0.90 eV above the conduction-band bottom, and the electron gains up to 0.13 eV by exchange with itself.", "The remaining notes are on the crystal's structure and ground state.", "At its size, the gap in r²SCAN is typically 20 to 40% too narrow, by our tests, and can be under half the real one."]}, "run_times": {"this_property": ["Our DFT code, r²SCAN single point (8 atoms, 64 k-points): 8 s on 4 vCPUs (AMD EPYC).", "Our DFT code, HSE06 single point (8 atoms, 147 k-points): 38 s on 16 vCPUs (AMD EPYC).", "Our DFT code, r²SCAN single point with band energies (8 atoms, 147 k-points, bands at 4 k-points): 7 s on 4 vCPUs (AMD EPYC).", "Our DFT code, r²SCAN DFPT Γ-point phonons, permittivity and Born charges with their ground state (8 atoms, 256 k-points, further k-points of its own for the field's response): 78 s on 16 vCPUs (AMD EPYC).", "pydefect, finite-size charge corrections, 12 runs: 2 to 3 s each on 4 vCPUs, summing to 25 s.", "Its runs, timed or not, include those on the perfect crystal, and the semilocal search for the defect's structures."]}}